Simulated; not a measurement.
{"step": "HI* → H* + I*", "face": "ε-TaN(10-11)", "about": "Part of a network of reactions for the thermal atomic layer deposition of TaN on itself. The slab was cut from the crystal at rev-vdW-DF2's lattice (a = 5.210, c = 2.913 Å), and is 9.2 Å thick, with its lowest 58% of atoms held and N outermost. In rev-vdW-DF2 it had the lowest surface energy of 12 endings with the film's own formula, of 4 low-index faces that aren't polar, each in its smallest cell. In rev-vdW-DF2's tests of this slab with Cl, CO and an adatom, a finer k-mesh than the energies' moved an energy of adsorption by up to 0.02 eV (0.7%), a wider cell (where the site was the same) by 0.006 eV (0.3%), and more held layers by 0.03 eV (1.1%), where the percentages are of those energies' mean size. Vibrations are taken on a rigid slab, so by the reduced mass the stretch of a bond to one of its N, other than H's, can be a quarter or more too low. The film is taken to be this form of the crystal, though it may grow in another, or be amorphous.", "method": "Plane-wave PAW DFT in our DFT code. rev-vdW-DF2 made the structures and vibrations, from starts that learned potentials proposed, and r²SCAN+rVV10, optB88-vdW and RPBE are single points on those structures. optB88-vdW is close kin to rev-vdW-DF2, so their agreement shows little, and RPBE has no dispersion, so it binds large fragments too weakly. A star marks what is adsorbed. Each fragment is alone in its cell on a clean face, where a film that grows is crowded and rough. Energies are electronic, with no zero-point energy unless they say so. The slab is Ta48N48, with its lowest 56 atoms held, in a cell of 1.12 nm² by 25 Å, with a dipole correction. Its k-mesh is 2×2 shifted for structures and 3×3 shifted for energies, which are extrapolated from a Gaussian smearing of 0.2 eV. Each energy had a search for lower electronic states. rev-vdW-DF2's also tested for a magnet, and the other methods have spin only where it found one. Wavenumbers are with the slab held still, so by the reduced mass the stretch of a bond to one of its atoms is too low, by up to about half where that atom is much the lighter. Reactants and products are each at their lowest found, and apart, from runs that aren't among those timed here. Free molecules and solids were relaxed in rev-vdW-DF2 too, in cells and meshes of their own, and each method has one cutoff for them and the slab. Atoms count as bonded within 1.22 times the sum of their covalent radii plus 0.1 Å, and hollows of different stacking aren't told apart.", "search": "The learned potential PET-MAD began 18 scans and 40 guesses with the bonds half made, and refined the lowest, which it also tried at 24 other places. Another learned potential climbed from 32 copies of the lowest tops. DFT tried 2 of the lowest paths, and a lower one may exist. Moves between sites and conformers are taken to be faster than the step. One calculator jumped between all these structures, which is the likely cause of any warning on its trajectory's energy.", "known_errors": ["Against 15 barriers of small molecules on Ru, Rh, Ir and NiAl, derived from measurements (three are those of functionals that match molecular beams, one of them RPBE), the mean absolute error was 0.41 eV (46% of the mean size) in rev-vdW-DF2, 0.50 (55%) in r²SCAN+rVV10, 0.35 (39%) in optB88-vdW and 0.16 (18%) in RPBE. On average rev-vdW-DF2 put the 7 from the gas 0.56 eV (77%) too low, the 5 splittings on the surface 0.29 eV (31%) too low and the 3 recombinations 0.28 eV (22%) too high. In rev-vdW-DF2, 29 differences between them of over 0.2 eV (0.87 on average) were 58% off, and 86% had the right sign. So rev-vdW-DF2 missed our pass mark (0.2 eV and 25%, with differences under 50% off and 85% right in sign). RPBE met it. Trends between faces are barely tested. No measured case had a halogen, a precursor or a large ligand, or was on Mo or a silicide.", "A random 162 steps were searched again on PET-MAD alone, about three times as hard and from another seed. In rev-vdW-DF2 its top was over 0.1 eV lower (about 14% of a typical barrier) in 24, and that much higher in 11. Only 10 of the lower ones were converged saddles that lead to the products, and those were at most 0.5 eV lower.", "As a test of the program alone, VASP made r²SCAN+rVV10 single points on the same structures for 1099 steps of smaller fragments without spin. Its barriers differed from our DFT code's by a mean 0.004 eV (0.6% of their mean size), and by at most 0.03."], "outcome": "The top is a saddle that was converged on DFT's forces, with a negative curvature along its mode. DFT relaxations from its two sides gave the structures before and after it. Those could stop at 0.05 eV/Å, so either may be a shelf and no true minimum.", "top_above_the_reactants_eV": {"rev-vdW-DF2": 0.18, "r²SCAN+rVV10": 0.19, "optB88-vdW": 0.2, "RPBE": 0.26, "range": "0.08 eV, 39% of their mean size (0.02 eV without RPBE)"}, "top_above_the_free_molecule_eV": {"rev-vdW-DF2": -0.94, "r²SCAN+rVV10": -1.04, "optB88-vdW": -0.95, "RPBE": -0.25, "range": "0.79 eV, 99% of their mean size (0.10 eV without RPBE)", "signs": "agree"}, "reaction_energy_eV": {"rev-vdW-DF2": -2.51, "r²SCAN+rVV10": -2.71, "optB88-vdW": -2.54, "RPBE": -2.45, "range": "0.26 eV, 10% of their mean size (0.20 eV without RPBE)", "signs": "agree"}, "rates": {"about": "By transition-state theory, at kT/h over the highest in free energy of the top and the two sides, with no tunnelling, diffusion or count of equivalent paths. Where two fragments meet, a constant is per site, and is to be multiplied by both coverages. The adsorbate's atoms vibrate harmonically on a rigid slab, with imaginary modes and those under 50 cm⁻¹ raised to that, which understates the entropy of what is loosely bound.", "°C": [200, 300, 400], "forward": {"rev-vdW-DF2_zero_point_change_to_the_top_eV": -0.02, "rev-vdW-DF2_prefactor_over_the_top_at_300_°C_per_s": "5.0e+12", "log10_rate_constant_per_s": {"rev-vdW-DF2": [11.0, 11.3, 11.5], "r²SCAN+rVV10": [10.9, 11.2, 11.5], "optB88-vdW": [10.8, 11.1, 11.4], "RPBE": [10.1, 10.6, 10.9], "range": [0.9, 0.7, 0.6], "range_without_RPBE": [0.2, 0.2, 0.1]}}, "backward": {"rev-vdW-DF2_zero_point_change_to_the_top_eV": -0.08, "rev-vdW-DF2_prefactor_over_the_top_at_300_°C_per_s": "1.2e+13", "log10_rate_constant_per_s": {"rev-vdW-DF2": [-14.9, -9.9, -6.5], "r²SCAN+rVV10": [-17.0, -11.7, -8.0], "optB88-vdW": [-15.4, -10.4, -6.8], "RPBE": [-15.1, -10.1, -6.6], "range": [2.1, 1.8, 1.5], "range_without_RPBE": [2.1, 1.8, 1.5]}}, "from_the_gas": {"about": "Of an ideal gas that is trapped at every collision, and then either leaves or takes this step, on 15 sites a nm².", "collisions_per_site_and_s_at_10_Pa": [7100.0, 6500.0, 6000.0], "log10_chance_per_collision": {"rev-vdW-DF2": [0.0, 0.0, 0.0], "r²SCAN+rVV10": [0.0, 0.0, 0.0], "optB88-vdW": [0.0, 0.0, 0.0], "RPBE": [-0.2, -0.4, -0.6], "range": [0.2, 0.4, 0.6], "range_without_RPBE": [0.0, 0.0, 0.0]}}}, "in_rev-vdW-DF2": {"apart": {"HI*": "I to 2 Ta", "H*": "H to 2 Ta", "I*": "I to 2 Ta"}, "along_the_path": {"before": {"eV_against_the_top_on_the_structures_mesh": -0.17, "parting_I1–H2_Å": 1.75, "bonded": "I to 2 Ta"}, "top": {"eV_against_the_top_on_the_structures_mesh": 0.0, "parting_I1–H2_Å": 1.76, "bonded": "I to 2 Ta"}, "after": {"eV_against_the_top_on_the_structures_mesh": -1.84, "parting_I1–H2_Å": 2.99, "bonded": "I to 2 Ta; H to 1 N"}}, "at_the_top": {"bonds_to_the_slab_Å": {"I1–Ta(s)": [2.87, 3.17]}, "own_bonds_Å": {"I1–H2": 1.76}, "bader_charge_e": -0.08, "bader_charges_e": {"I1": -0.12, "H2": 0.05}, "work_function_eV": {"clean": 4.28, "with_it": 3.93}, "d_band_centre_of_the_bonded_atoms_when_clean_eV": 0.88, "largest_move_of_a_slab_atom_Å": 0.05, "wavenumbers_cm-1": "564i 38 73 100 576 1316", "structure_Å": "I1 0.00 0.00 1.76; H2 -1.69 0.46 1.56; Ta(s) -1.21 -1.28 -0.88; Ta(s) 1.05 1.37 -0.53"}}, "notes": ["No barrier was sought between the gas and its adsorbed state."], "run_times": ["a search for a fragment's poses with the learned potential PET-MAD (98 atoms): 175 s on 16 vCPUs (AMD EPYC).", "a search for a step's saddles with the learned potential PET-MAD (98 atoms): 741 s on 16 vCPUs (Intel Xeon).", "rev-vdW-DF2 search for a saddle and its ends in our DFT code, with the learned potential PET-MAD choosing the steps, 2 runs (98 atoms): 790 to 886 s each on 16 vCPUs (AMD EPYC, Intel Xeon).", "rev-vdW-DF2 relaxation of a slab in our DFT code (96 atoms): 72 s on 16 vCPUs (AMD EPYC).", "rev-vdW-DF2 single point on a slab in our DFT code, with a search for lower electronic states, 3 runs (96 to 98 atoms): 51 to 1,028 s each on 16 vCPUs (Intel Xeon).", "r²SCAN+rVV10 single point on a slab in our DFT code, with a search for lower electronic states, 2 runs (96 to 98 atoms): 252 to 514 s each on 16 vCPUs (AMD EPYC, Intel Xeon).", "optB88-vdW single point on a slab in our DFT code, with a search for lower electronic states, 2 runs (96 to 98 atoms): 78 to 580 s each on 16 vCPUs (AMD EPYC, Intel Xeon).", "RPBE single point on a slab in our DFT code, with a search for lower electronic states, 2 runs (96 to 98 atoms): 114 to 153 s each on 16 vCPUs (Intel Xeon).", "searches for saddles and their ends with a learned potential, and not DFT (98 atoms): 26 s on one shared H100.", "rev-vdW-DF2 force constants of an adsorbate by finite differences in our DFT code (98 atoms): 351 s on 16 vCPUs (Intel Xeon)."]}